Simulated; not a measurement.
{"formula": "V2FePd6", "space_group": "Fmmm", "property": "altermagnetism and spin splitting", "method": {"name": "r²SCAN", "program": "dft", "known_error": "Its classing of a given order agreed with a second analysis for all 137 antiferromagnets in our tests, so it is as sure as the calculated order and structure."}, "notes": ["In the calculated order, spins are opposed in all of the Fe–V pairs at 2.69 Å and in all of the V–V pairs at 2.85 Å. The real crystal's pattern can be another.", "The remaining notes are on the crystal's structure and ground state.", "r²SCAN puts the magnetic metals Cr, Fe and Co too low in energy beside many of their compounds, so one that has been made can seem unstable, most of all where that element is among its competing phases.", "r²SCAN can give a metal moments that are too large, or that the real one lacks, and can choose the wrong order."], "values": {"is_altermagnet": false, "largest_spin_moment_within_a_sphere_μB": 3.23}, "structure": {"cell": {"a": 3.869, "b": 11.497, "c": 11.654}, "sites": [["V", "8i", 0, 0, 0.34], ["Fe", "4a", 0, 0, 0], ["Pd", "8h", 0, 0.3387, 0], ["Pd", "16m", 0, 0.1583, 0.1675]], "relaxed_in": "r²SCAN", "starting_structure": "a calculated one from the Alexandria database"}, "ground_state": {"method": "r²SCAN", "program": "dft", "energy_above_hull_meV_per_atom": 1, "magnetic_order": "antiferromagnetic"}, "notes_on_the_results": {"notes": ["It isn't an altermagnet, since a translation takes one spin's atoms to the other's, which makes the two spins' bands the same at every k-point. None of the orders that were searched is one."]}}